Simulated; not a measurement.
{"formula": "RbAlSiO4", "space_group": "Pna2_1", "property": "point defect", "of": {"defect": "Ti on Al's site"}, "method": {"name": "r²SCAN supercell at one k-point, searched from several starting structures in PBEsol, relaxed in VASP, given its energies by single points in our DFT code, corrected for its size, and set against HSE06's band edges", "program": "VASP 6.6.1 for the supercells' structures, with our DFT code for their energies, our DFT code for the band edges and the permittivity, our DFT code for the search for higher spins, and pydefect 0.10.1 for the correction", "known_error": "Twenty-nine levels of Ti to Cu, nearly all in tetrahedral semiconductors, were 0.2 eV from measured ones on average, but both in gaps of over 3.5 eV were 0.8 too high; formation energies were 0.5 eV off for Schottky and Frenkel pairs, nearly all in halides, and a like calculation of neutral oxygen vacancies was 0.8 eV off. All those tests but the oxygen vacancies' had VASP's energies for the supercells, and not our DFT code's. For those energies the cells weren't relaxed again in our DFT code, which would usually change the energies only slightly. A capture's relaxation and emission peak are more sensitive to that."}, "notes": ["Charges from +1 to −1 were calculated, in a supercell of 56 atoms whose images lie 10.2 Å apart. There, at one mean-value k-point, away from Γ, VASP relaxed nine defect structures with PBEsol, and then, with r²SCAN, the best at each charge that the defect held. A relaxation stops, often at its first step in the second functional, once it is predicted to gain under 4 meV more in the first or 8 meV in the second, and that gain is counted. One that runs out of steps may have up to 50 meV left. The size correction (after Kumagai and Oba) uses a static permittivity of 6.5 to 7.7 by axis.", "Where Ti has a partly filled d or f shell, its levels are less sure, since r²SCAN misplaces such a shell.", "The remaining notes are on the crystal's structure and ground state.", "The gap in r²SCAN is typically 20 to 30% too narrow, by our tests."], "caution": "Some of these results are doubtful; see the notes after them.", "values": {"host_band_gap_eV": 6.25, "stable_charges": [1, 0], "transition_levels": [{"charges": "+1/0", "above_valence_band_eV": 4.54, "below_conduction_band_eV": 1.71}], "formation_energy_with_fermi_level_at_valence_band_top_eV": {"+1": -3.78, "0": 0.75, "-1": 7.16}, "formation_energy_with_fermi_level_in_mid_gap_eV": -0.66, "growth_for_these_energies": {"favours_the_defect": "most", "chemical_potentials_from_elements_at_0_K_eV": {"Ti": -1.17, "Al": -1.99}, "in_equilibrium_with": ["solid Rb₂Ti₁₃O₂₂ (structure by analogy)", "solid Rb₂Ti₂O₅ (structure by analogy)", "solid Ti₅Si₃O (structure by analogy)", "solid Rb₂TiSi₃O₉ from the Materials Project"]}, "unpaired_electrons": {"+1": 0, "0": 1}, "capture_of_a_carrier": {"charge_before": 0, "captures": "hole", "zero_phonon_line_eV": 4.53, "relaxation_energy_eV": 1.61, "mean_phonon_energy_meV": 81, "huang_rhys_factor": null, "classical_barrier_to_nonradiative_capture_eV": null, "emission_peak_if_radiative_eV": 2.93, "emission_width_at_300_K_eV": 0.89}}, "structure": {"cell": {"a": 8.756, "b": 9.209, "c": 5.324}, "sites": [["Rb", "4a", 0.0011, 0.2065, 0], ["Al", "4a", 0.1875, 0.5832, 0.0196], ["Si", "4a", 0.1934, 0.416, 0.52], ["O", "4a", 0.0097, 0.415, 0.5184], ["O", "4a", 0.2423, 0.9595, 0.743], ["O", "4a", 0.2429, 0.0337, 0.2237], ["O", "4a", 0.2476, 0.7564, 0.1024]], "relaxed_in": "r²SCAN", "starting_structure": "a calculated one from the Materials Project"}, "ground_state": {"method": "r²SCAN", "program": "our DFT code", "energy_above_hull_meV_per_atom": 0, "magnetic_order": "none"}, "notes_on_the_results": {"notes": ["Aligned by the mean electrostatic potential, HSE06's valence-band top lies 0.83 eV below r²SCAN's, and its conduction-band bottom 0.22 eV above r²SCAN's, whose gap is 5.20 eV with the supercell's settings. Unless it is said below, a deep level stays put while those edges move, so its depth changes by that edge's shift.", "The formation energies and levels are from single points in our DFT code with r²SCAN, at the same k-point, on the structures that VASP relaxed: the perfect cell's and the defect's at charges of +1, 0 and −1. The elements' energies are our DFT code's too, as the chemical potentials are. The structures, the spins, the orbitals that decide which states count and the relaxation that follows a capture are VASP's. So are r²SCAN's own gap and band edges above, and the energy by which the perfect crystal traps a carrier, which therefore compares only roughly with the energies here.", "No negative state was found to be stable in the gap (though the crossing (0/−1) lies only 0.15 eV inside the conduction band).", "At a charge of +1, it has 4 O at 1.79 to 1.83 Å, where Al had 4 O at 1.73 to 1.76 Å. At a charge of 0, with one unpaired electron and 96% of the atoms' spin on one Ti, it has 4 O at 1.89 to 1.94 Å, where Al had 4 O at 1.73 to 1.76 Å.", "Where a closed shell's last filled and first empty orbitals lay close in energy and were at least partly localised, our DFT code relaxed it in r²SCAN both without spin and as a triplet. For the charge of −1, where they lay 0.86 eV apart, the triplet was then relaxed in VASP too, and there it lies 0.31 eV lower than the closed shell, and so takes its place. No state with opposed spins and no net moment was sought.", "At a charge of 0 the defect can capture a hole from the valence-band top, which frees 4.53 eV. The atoms then move, by 4.6 amu^½ Å in mass-weighted distance, and give 1.61 eV to phonons, so the emission peaks at 2.93 eV. Of that relaxation, 0.51 eV is the correction for the cell's size, mostly for the ions' polarisation beyond it. The motion and its forces are only those within the cell. By the forces that set off that motion, the phonons' mean energy is 81 meV. That makes the band 0.85 eV wide at half its height in the cold, and 0.89 eV at 300 K. The classical barrier to capture and the Huang–Rhys factor are too sensitive to the small forces that were left on the initial structure to be given. Any error in HSE06's gap passes into these energies. Stiff modes rule the phonons' mean energy, and far softer ones the atoms' motion, so a Huang–Rhys factor made from that energy couldn't be trusted. This isn't the light of a transition within Ti's own d or f shells, which wasn't calculated. The hole is taken from its band's edge, though by this method it first traps itself in this crystal, by 1.07 eV, which would lower the zero-phonon line by as much. In our tests in GaN, this method's emission peaks were 0.15 to 0.9 eV too low.", "O₂ is taken as no richer than at 1000 K and 1 bar, and all else is at 0 K. With the Fermi level less than 3.78 eV above the valence-band top its energy is below zero, so it would form until it had pushed the Fermi level back.", "Only the nearest neighbours are listed, so longer bonds may be left out. HSE06 often makes so wide a gap too narrow, by a few tenths of an eV or, in the widest, by over 2 eV, so levels may lie further from one edge or both than is given, and one just inside the true gap may be missed. The edges' error also passes into the formation energies of charged states, and of those with a shallow or localised carrier."]}, "run_times": {"this_property": ["Our DFT code, r²SCAN single point (28 atoms, 24 k-points): 16 s on 4 vCPUs (AMD EPYC).", "Our DFT code, HSE06 single point with band energies (28 atoms, 18 k-points, bands at 1 k-point): 2.0 min on 16 vCPUs (AMD EPYC).", "Our DFT code, r²SCAN single point with band energies (28 atoms, 54 k-points, bands at 4 k-points): 26 s on 4 vCPUs (AMD EPYC).", "Our DFT code, r²SCAN DFPT Γ-point phonons, permittivity and Born charges with their ground state (28 atoms, 24 k-points, further k-points of its own for the field's response): 70 s on 16 vCPUs (AMD EPYC).", "pydefect, finite-size charge corrections, 12 runs: 2 to 3 s each on 4 vCPUs, summing to 26 s.", "Our DFT code, r²SCAN relaxation of a supercell's atoms, to compare its spins, 2 runs (56 atoms, 1 k-point): 91 s (3 steps) and 7.7 min (spin-polarised, 10 steps) on 4 vCPUs (Intel Xeon).", "Our DFT code, r²SCAN single point, 4 runs (56 atoms, 1 k-point): from 13 s (charged cell) to 36 s (spin-polarised) on 4 vCPUs (Intel Xeon), summing to 97 s.", "Its runs, timed or not, include those on the perfect crystal, and any on an element, but not those behind its hull of competing phases."]}}